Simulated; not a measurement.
{"series": "BHBr* → BBr* + H*, on the clean faces of conductors", "what_changes": "the face", "about": "These values are gathered from the members' own records, and the series may have further members that aren't given here. A pair of members is compared in the methods that have both. The methods disagree on it if two put it in opposite orders, each by more than any stated margin, and it's otherwise too close to tell if one is within that margin. Signs are counted likewise. A percentage is null where the mean size is within the margin. Agreement between methods doesn't show that they're right.", "quantities": [{"quantity": "the reaction's energy, in eV", "methods_and_checks": ["Plane-wave PAW DFT. rev-vdW-DF2 made the structures and vibrations, from starts that learned potentials proposed, and r²SCAN+rVV10, optB88-vdW and RPBE are single points on those structures. optB88-vdW is close kin to rev-vdW-DF2, so their agreement shows little, and RPBE has no dispersion, so it binds large fragments too weakly. A star marks what is adsorbed. Each fragment is alone in its cell on a clean face, where a film that grows is crowded and rough. Energies are electronic, with no zero-point energy unless they say so. Against 9 binding energies of H, O and small molecules on Ru, Rh and Ir, derived from measurements, the mean absolute error was 0.33 eV (29% of the mean size) in rev-vdW-DF2, 0.49 (43%) in r²SCAN+rVV10, 0.33 (29%) in optB88-vdW and 0.29 (25%) in RPBE. In rev-vdW-DF2, all of them were too strong. RPBE's error is mostly that of NH₃ and two alkanes, which it binds too weakly or not at all. In rev-vdW-DF2, 7 differences between them of over 0.2 eV (0.61 on average) were 25% off, and 100% had the right sign. So rev-vdW-DF2 missed our pass mark (0.2 eV and 25%, with differences under 50% off and 85% right in sign). Trends between faces are barely tested. No measured case had a halogen, a precursor or a large ligand, or was on Mo or a compound."], "members": [{"member": "Mo(110)", "rev-vdW-DF2": -0.06, "r²SCAN+rVV10": -0.12, "optB88-vdW": -0.04, "RPBE": -0.04}, {"member": "Mo(321)", "rev-vdW-DF2": -0.71, "r²SCAN+rVV10": -0.84, "optB88-vdW": -0.69, "RPBE": -0.82}, {"member": "W(110)", "rev-vdW-DF2": -0.15, "r²SCAN+rVV10": -0.19, "optB88-vdW": -0.15, "RPBE": -0.25}], "agreement": {"margin": 0.05, "all methods but RPBE": {"on_each_member's_sign": {"agree": 2, "disagree": 0, "too_close_to_tell": 1}, "on_each_pair's_order": {"agree": 3, "disagree": 0}}, "all methods": {"on_each_member's_sign": {"agree": 2, "disagree": 0, "too_close_to_tell": 1}, "on_each_pair's_order": {"agree": 3, "disagree": 0}}, "r²SCAN+rVV10 against rev-vdW-DF2": {"on_each_member's_sign": {"agree": 3, "disagree": 0}, "on_each_pair's_order": {"agree": 3, "disagree": 0}, "mean_difference": -0.0767, "mean_absolute_difference_as_percent_of_the_mean_size": 25.0, "mean_absolute_difference_in_changes_between_members_as_percent_of_their_mean_size": 13.8}, "optB88-vdW against rev-vdW-DF2": {"on_each_member's_sign": {"agree": 2, "disagree": 0, "too_close_to_tell": 1}, "on_each_pair's_order": {"agree": 3, "disagree": 0}, "mean_difference": 0.0133, "mean_absolute_difference_as_percent_of_the_mean_size": 4.3, "mean_absolute_difference_in_changes_between_members_as_percent_of_their_mean_size": 3.1}, "RPBE against rev-vdW-DF2": {"on_each_member's_sign": {"agree": 2, "disagree": 0, "too_close_to_tell": 1}, "on_each_pair's_order": {"agree": 3, "disagree": 0}, "mean_difference": -0.0633, "mean_absolute_difference_as_percent_of_the_mean_size": 25.0, "mean_absolute_difference_in_changes_between_members_as_percent_of_their_mean_size": 20.0}}}, {"quantity": "the barrier, as the rise from the reactants to the highest of them, the top and the products, in eV", "methods_and_checks": ["Plane-wave PAW DFT. rev-vdW-DF2 made the structures and vibrations, from starts that learned potentials proposed, and r²SCAN+rVV10, optB88-vdW and RPBE are single points on those structures. optB88-vdW is close kin to rev-vdW-DF2, so their agreement shows little, and RPBE has no dispersion, so it binds large fragments too weakly. A star marks what is adsorbed. Each fragment is alone in its cell on a clean face, where a film that grows is crowded and rough. Energies are electronic, with no zero-point energy unless they say so. Against 15 barriers of small molecules on Ru, Rh, Ir and NiAl, derived from measurements (three are those of functionals that match molecular beams, one of them RPBE), the mean absolute error was 0.41 eV (46% of the mean size) in rev-vdW-DF2, 0.50 (55%) in r²SCAN+rVV10, 0.35 (39%) in optB88-vdW and 0.16 (18%) in RPBE. On average rev-vdW-DF2 put the 7 from the gas 0.56 eV (77%) too low, the 5 splittings on the surface 0.29 eV (31%) too low and the 3 recombinations 0.28 eV (22%) too high. In rev-vdW-DF2, 29 differences between them of over 0.2 eV (0.87 on average) were 58% off, and 86% had the right sign. So rev-vdW-DF2 missed our pass mark (0.2 eV and 25%, with differences under 50% off and 85% right in sign). RPBE met it. Trends between faces are barely tested. No measured case had a halogen, a precursor or a large ligand, or was on Mo or a silicide."], "members": [{"member": "Mo(110)", "rev-vdW-DF2": 0.33, "r²SCAN+rVV10": 0.33, "optB88-vdW": 0.35, "RPBE": 0.24}, {"member": "Mo(321)", "r²SCAN+rVV10": 0.35, "optB88-vdW": 0.42, "RPBE": 0.27}, {"member": "W(110)", "rev-vdW-DF2": 0.3, "r²SCAN+rVV10": 0.29, "optB88-vdW": 0.31, "RPBE": 0.21}]}]}